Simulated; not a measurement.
{"material": "amorphous Si₈₃Zr₁₂La₅ oxide", "nominal_atomic_percent": {"La": 1.68, "O": 66.39, "Si": 27.9, "Zr": 4.03}, "how_its_cells_were_made": "The learned potential PET-MAD-S 1.6 cooled 6 melts of about 101 atoms (starting temperature 4100 to 4400 K) at 90 to 98 K/ps, with its pressure corrected to DFT's, to 45% of their starting temperature, and then to 300 K in a few ps. VASP, in r²SCAN+rVV10 without spin, then relaxed each glass's atoms and volume at 0 K. Springs kept the hot anions from pairing. So fast a quench leaves more disorder than a real glass has, and the composition may really crystallise or unmix.", "cell": "Number 2 of 6. One cell's values scatter about the glass's.", "atoms_in_the_cell": {"La": 2, "O": 67, "Si": 28, "Zr": 4}, "structure": {"method": "A learned potential's quench, last relaxed in r²SCAN+rVV10 by our DFT code.", "cubic_cell_side_angstrom": 11.334, "positions_angstrom": {"La": [[7.07, 3.7, 1.07], [11.05, 4.82, 9.73]], "O": [[7.29, 10.0, 1.34], [2.7, 4.29, 5.72], [5.52, 8.09, 1.79], [2.02, 10.56, 6.09], [9.42, 10.09, 3.46], [3.8, 6.88, 3.51], [8.39, 6.7, 7.55], [2.89, 4.28, 1.93], [10.6, 7.85, 4.2], [3.44, 6.59, 0.99], [5.76, 3.92, 10.12], [10.75, 2.19, 9.64], [7.96, 7.45, 0.67], [9.79, 3.27, 4.2], [10.77, 7.48, 6.79], [7.56, 10.74, 9.62], [9.59, 3.39, 0.23], [3.23, 3.8, 8.2], [8.08, 4.44, 9.14], [0.89, 4.98, 7.79], [7.4, 3.97, 3.39], [2.11, 8.84, 2.97], [4.39, 6.96, 9.88], [5.18, 2.85, 1.57], [1.28, 6.49, 2.82], [2.8, 4.69, 10.6], [9.06, 8.99, 8.29], [1.39, 11.08, 1.94], [0.36, 0.97, 7.38], [9.29, 1.93, 7.48], [7.97, 7.89, 3.37], [6.07, 6.59, 5.36], [8.23, 4.31, 6.63], [5.78, 5.64, 2.2], [3.97, 2.94, 3.93], [2.96, 0.86, 7.88], [8.7, 8.73, 5.74], [5.51, 0.67, 8.49], [9.86, 6.62, 10.26], [6.19, 8.7, 10.65], [2.6, 0.45, 10.99], [3.44, 10.8, 3.87], [0.87, 5.56, 0.59], [3.83, 9.6, 10.04], [7.22, 1.89, 10.22], [3.32, 6.17, 7.45], [3.91, 8.7, 5.54], [2.11, 1.78, 5.56], [6.8, 2.65, 7.8], [11.29, 5.41, 5.08], [3.77, 10.19, 1.33], [8.86, 5.75, 4.62], [9.45, 9.25, 10.85], [5.33, 0.2, 11.01], [2.85, 1.74, 1.92], [0.57, 1.97, 0.59], [8.16, 1.61, 2.74], [9.65, 0.68, 0.44], [7.75, 2.07, 5.33], [10.56, 7.54, 1.26], [10.07, 11.17, 9.06], [5.37, 8.57, 8.1], [10.37, 5.22, 2.54], [4.55, 2.32, 6.39], [4.64, 11.08, 6.2], [6.02, 5.57, 7.88], [1.65, 7.36, 5.19]], "Si": [[2.52, 5.27, 0.71], [2.27, 7.42, 3.69], [6.95, 3.23, 9.3], [2.38, 4.8, 7.24], [9.16, 8.64, 4.17], [4.62, 6.77, 2.08], [1.8, 1.01, 0.98], [9.46, 7.68, 0.04], [8.27, 2.72, 3.93], [0.07, 7.01, 5.37], [4.48, 0.95, 7.28], [3.87, 10.78, 11.15], [10.45, 1.21, 8.36], [6.74, 8.56, 0.83], [10.1, 4.88, 4.13], [8.06, 2.7, 6.77], [3.78, 2.98, 2.32], [3.5, 10.24, 5.41], [9.01, 10.04, 9.48], [4.93, 8.45, 9.66], [9.24, 7.98, 7.07], [2.69, 10.26, 2.54], [7.61, 5.33, 7.75], [3.35, 2.84, 5.4], [1.81, 0.7, 6.74], [6.39, 0.49, 9.82], [10.39, 2.04, 11.3], [0.04, 6.27, 1.84]], "Zr": [[4.8, 7.32, 6.68], [7.11, 6.14, 3.83], [8.71, 11.16, 1.98], [4.31, 5.08, 9.26]]}}, "density": {"method": "The volume that VASP's r²SCAN+rVV10 gave after the learned potential's quench.", "known_error": "It was 4% from the measured density (root mean square) in 45 oxide glasses and dense films.", "g_per_cm3": 2.85}, "thermal_conductivity": {"method": "Calculated by the harmonic theory of Allen and Feldman, in r²SCAN+rVV10 without spin, by our plane-wave PAW DFT code. That relaxed the cell's atoms again at its volume, to 0.003 eV/Å, and found its force constants by perturbation theory, at 500 eV and Γ. They were interpolated to 4×4×4 wavevectors, with the long-ranged forces of the Born charges. A mode's diffusivity sums its couplings to the others by the heat flux, and we gave that sum's delta function a Gaussian's standard deviation of 1.4 meV, which is four spacings of the lower half of the modes. The modes have Bose–Einstein statistics, and the structure is frozen at every temperature. Anharmonicity, the long free paths of sound waves, any electrons' heat and a film's interfaces are left out.", "known_error": "It usually reads low, and it failed its check on films. For about 55 bulk oxide glasses at room temperature, it gave a median 0.8 of the measured value, and 0.65 to 1.1 for eight in ten. About a quarter of those were measured as diffusivities, which we multiplied by our own heat capacities. For 19 oxide and nitride films the median was 0.8 too, but that range was 0.5 to 1.6, and it predicted the changes between one laboratory's films no better than assuming none. In–Zn and In–Ga–Zn oxides read 0.45 to 0.75, and no oxide of Hf or Zr could be checked. Other temperatures are nearly unchecked, and the cold values can be much lower still, as Si₃N₄'s was at 100 K.", "at_300_k_w_per_m_k": 0.782, "along_x_y_and_z_at_300_k_w_per_m_k": [0.733, 0.774, 0.84], "by_temperature_w_per_m_k": {"100 K": 0.423, "150 K": 0.561, "200 K": 0.657, "250 K": 0.728, "300 K": 0.782, "400 K": 0.86, "500 K": 0.91, "600 K": 0.943}}, "dielectric_response": {"method": "Perturbation theory in r²SCAN+rVV10 by our DFT code, on a shifted 2×2×2 mesh, with the ions' part from the harmonic modes at Γ. One soft mode can dominate that part in a cell.", "known_error": "These weren't themselves checked against measurements. In 356 oxide cells both constants were a median 2% above those of a method in VASP, whose static constant erred by about 25% against measured oxides. That one was 1.6 to 1.8 times too high for five of nine films with much La or Zr, and only 0.4 to 0.6 of the four highest measured constants, those of Nb₂O₅, SrTa₂O₆, LaLuO₃ and a bismuth borate.", "electronic_dielectric_constant": 2.51, "static_dielectric_constant": 13.1, "mean_born_charges_e": {"La": 3.87, "O": -1.76, "Si": 3.32, "Zr": 4.34}}, "run_times": ["r²SCAN+rVV10 relaxation, perturbation theory with a field and Allen–Feldman sums in our DFT code (101 atoms): 482 s on 16 vCPUs (AMD EPYC)."]}